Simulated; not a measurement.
{"formula": "AgMnO4", "space_group": "P2_1/c", "property": "point defect", "of": {"defect": "Ag vacancy"}, "method": {"name": "r²SCAN supercell at one k-point, searched from several starting structures in PBEsol, corrected for its size, and set against HSE06's band edges", "program": "VASP 6.6.1, with our DFT code for the band edges and the permittivity, and pydefect 0.10.1 for the correction", "known_error": "This sort of defect wasn't checked systematically, but donors' levels deeper than 0.1 eV were 0.4 eV from measured ones on average, and anion vacancies' 0.6 eV; formation energies were 0.5 eV off for Schottky and Frenkel pairs, nearly all in halides, and a like calculation of neutral oxygen vacancies was 0.8 eV off."}, "notes": ["Charges from +1 to −1 were calculated, in a supercell of 96 atoms whose images lie 11.1 Å apart. There, at one mean-value k-point, away from Γ, VASP relaxed six defect structures with PBEsol, and then, with r²SCAN, the best at each charge that the defect held. A relaxation stops, often at its first step in the second functional, once it is predicted to gain under 4 meV more in the first or 8 meV in the second, and that gain is counted. One that runs out of steps may have up to 50 meV left. The size correction (after Kumagai and Oba) uses a static permittivity of 9.5 to 12.7 by axis.", "The remaining notes are on the crystal's structure and ground state.", "r²SCAN puts Cu's and Ag's filled d levels too high, so such a compound's gap is typically 0.8 to 1.5 eV too narrow, and can close."], "caution": "Some of these results are doubtful; see the notes after them.", "structure": {"cell": {"a": 5.568, "b": 8.269, "c": 8.687, "beta": 126.11}, "sites": [["Ag", "4e", 0.0986, 0.0395, 0.343], ["Mn", "4e", 0.3915, 0.6884, 0.6532], ["O", "4e", 0.1973, 0.646, 0.0892], ["O", "4e", 0.23, 0.5612, 0.4826], ["O", "4e", 0.2818, 0.2264, 0.788], ["O", "4e", 0.4212, 0.6152, 0.8369]], "relaxed_in": "r²SCAN", "starting_structure": "a measured one from the Crystallography Open Database"}, "values": {"host_band_gap_eV": 1.44, "stable_charges": [0, -1], "transition_levels": [{"charges": "0/-1", "above_valence_band_eV": 0.18, "below_conduction_band_eV": 1.26, "kind": "shallow acceptor"}], "formation_energy_with_fermi_level_at_valence_band_top_eV": {"0": 2.0, "-1": 2.18}, "formation_energy_with_fermi_level_in_mid_gap_eV": 1.46, "growth_for_these_energies": {"chemical_potentials_from_elements_at_0_K_eV": {"Ag": -0.33}, "in_equilibrium_with": ["the phases into which the crystal would decompose, in its place", "solid MnO₂ from the Materials Project", "solid Ag₄Mn₃O₈ from the Materials Project"]}}, "ground_state": {"method": "r²SCAN", "program": "our DFT code", "energy_above_hull_meV_per_atom": 75, "magnetic_order": "none"}, "notes_on_the_results": {"notes": ["Aligned by the mean electrostatic potential, HSE06's valence-band top lies 0.52 eV below r²SCAN's, and its conduction-band bottom 0.21 eV above r²SCAN's, whose gap is 0.71 eV with the supercell's settings. Unless it is said below, a deep level stays put while those edges move, so its depth changes by that edge's shift.", "The level (0/−1) is shallow: no deeper state of its hole was found by a search that began in PBEsol, and a hydrogen-like model with a calculated band mass of 1.5 free-electron masses binds it by roughly 0.18 eV.", "At a charge of −1, its 6 nearest O (at first 2.23 to 2.55 Å away) move about 0.1 Å outwards.", "By these energies the crystal can't form from O₂ at 1000 K and 1 bar (−1.10 eV for O), so, of the growths that its competing phases allow, the one that needs the least of that gas is taken, whether or not it is the best. These energies put the crystal 68 meV per atom above its competing phases of other formulas, so it is taken as level with them, which narrows the chemical potentials' range or fixes them.", "No growth is in equilibrium with so unstable a crystal. Its own atoms' chemical potentials are on average 0.07 eV higher than those that are used, and one element's may be many times that, which would shift the formation energies, but not the levels.", "Another form of this crystal is 5 meV per atom lower, so this one may be unstable to a distortion that this supercell can't hold."]}, "run_times": {"this_property": ["Our DFT code, r²SCAN single point (24 atoms, 36 k-points): 14 s on 4 vCPUs (Intel Xeon 6975P-C).", "Our DFT code, HSE06 single point with band energies (24 atoms, 54 k-points, bands at 2 k-points): 3.3 min on 16 vCPUs (AMD EPYC).", "Our DFT code, r²SCAN single point with band energies (24 atoms, 60 k-points, bands at 4 k-points): 20 s on 16 vCPUs (Intel Xeon).", "Our DFT code, r²SCAN DFPT Γ-point phonons, permittivity and Born charges with their ground state (24 atoms, 120 k-points, further k-points of its own for the field's response): 10 min on 16 vCPUs (Intel Xeon).", "pydefect, finite-size charge corrections, 5 runs: 2 to 4 s each on 4 vCPUs (Intel Xeon), summing to 13 s.", "Its runs, timed or not, include those on the perfect crystal, and any on an element, but not those behind its hull of competing phases."]}}